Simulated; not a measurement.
{"formula": "CaMg2Al2", "space_group": "I4/mmm", "property": "Bader charges", "method": {"name": "r²SCAN, with Bader's analysis of the density", "program": "our DFT code", "known_error": "In our tests on over 100 crystals, our DFT code's and VASP's mean charges of an element differed by 0.01 e in the median, and by about 0.3 e at most, in perchlorates, where our DFT code's match a calculation with all the electrons."}, "notes": ["A Bader charge is not an oxidation state: in a salt it's usually smaller, and in an alloy it also counts how the atoms share the space.", "Our own script averages the atoms' charges, and gives any maximum of the density on a bond between two like atoms of a non-metal or metalloid to those atoms.", "Electrons between the atoms, as in an electride, count as an atom's unless the density has a maximum there."], "values": {"mean_charges_e": {"Ca": 1.38, "Mg": 1.34, "Al": -2.03}, "mean_basin_volumes_Å3": {"Ca": 16.2, "Mg": 9.0, "Al": 43.2}}, "structure": {"cell": {"a": 4.412, "c": 12.386}, "sites": [["Ca", "2a", 0, 0, 0], ["Mg", "4d", 0, 0.5, 0.25], ["Al", "4e", 0, 0, 0.3969]], "relaxed_in": "r²SCAN", "starting_structure": "a calculated one from the Alexandria database"}, "ground_state": {"method": "r²SCAN", "program": "our DFT code", "energy_above_hull_meV_per_atom": 95, "magnetic_order": "none"}, "run_times": {"this_property": ["Our DFT code, r²SCAN single point with Bader charges (5 atoms, 800 k-points): 9 s on 4 vCPUs (AMD EPYC)."]}}